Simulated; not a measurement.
{"formula": "LuFeO3", "space_group": "Pnma", "property": "infrared spectrum", "method": {"name": "r²SCAN+U (U = 2.5 eV on Fe), from the harmonic vibrations at Γ and the Born charges, with those charges from Berry phases, and with the electronic permittivity in HSE06", "program": "dft", "known_error": "In our tests of r²SCAN on 200 measured infrared and Raman lines of 41 crystals, half of the frequencies were within 1.6% and nine in ten within 7%, soft ones worst, but no intensity was compared with a measurement; none of those tests was on a magnet."}, "notes": ["In our tests HSE06's electronic permittivity was 5% below the measured one in MnO, and 7 to 25% below PBEsol+U's in four oxides.", "By symmetry, the optical modes are 7Ag + 5B1g + 7B2g + 5B3g, seen in Raman spectra alone; 9B1u + 7B2u + 9B3u, seen in infrared spectra alone; and 8Au, seen in neither.", "Only a few kinds of bond are examined in naming a mode's motion, so it may also stretch others.", "The lines are at their harmonic, transverse frequencies. Stability away from Γ wasn't calculated. Intensities are areas, averaged over directions and for a mole of the formula as it's written. A relative one has the largest as 100, and is null where symmetry forbids the line. Brackets give the direction of the field that is absorbed. Only the main shares of the kinetic energy are given.", "The remaining notes are on the crystal's structure and ground state.", "In our tests on oxides, the gap in r²SCAN with a U missed measured ones by 0.5 eV on average, and was about as often too wide as too narrow.", "r²SCAN+U can choose the wrong magnetic order, or give one to a crystal that really has none."], "structure": {"cell": {"a": 5.553, "b": 7.588, "c": 5.204}, "sites": [["Lu", "4c", 0.0717, 0.25, 0.478], ["Fe", "4a", 0, 0, 0], ["O", "4c", 0.4519, 0.25, 0.6244], ["O", "8d", 0.1933, 0.5633, 0.6896]], "relaxed_in": "r²SCAN+U (U = 2.5 eV on Fe)", "starting_structure": "a measured one from the Crystallography Open Database"}, "values": {"infrared_active_lines": 25, "strongest_line_cm-1": 323, "its_intensity_km_per_mol": 910, "total_intensity_km_per_mol": 4838, "highest_polar_longitudinal_frequency_cm-1": 676, "lines": [{"frequency_cm-1": 69, "symmetry": "Au", "relative_intensity": null, "raman_active": false, "kinetic_energy": "Lu 76%, O 16%"}, {"frequency_cm-1": 100, "symmetry": "B3u (∥ a)", "relative_intensity": 0, "raman_active": false, "kinetic_energy": "Lu 82%"}, {"frequency_cm-1": 107, "symmetry": "B2g", "relative_intensity": null, "raman_active": true, "kinetic_energy": "Lu 97%"}, {"frequency_cm-1": 110, "symmetry": "Ag", "relative_intensity": null, "raman_active": true, "kinetic_energy": "Lu 98%"}, {"frequency_cm-1": 110, "symmetry": "B3g", "relative_intensity": null, "raman_active": true, "kinetic_energy": "Lu 94%"}, {"frequency_cm-1": 113, "symmetry": "B1u (∥ c)", "relative_intensity": 0, "raman_active": false, "kinetic_energy": "Lu 82%, Fe 16%"}, {"frequency_cm-1": 122, "symmetry": "B1g", "relative_intensity": null, "raman_active": true, "kinetic_energy": "Lu 85%, O 15%"}, {"frequency_cm-1": 133, "symmetry": "Ag", "relative_intensity": null, "raman_active": true, "kinetic_energy": "Lu 91%"}, {"frequency_cm-1": 141, "symmetry": "B2u (∥ b)", "relative_intensity": 29, "raman_active": false, "kinetic_energy": "O 61%, Lu 23%, Fe 16%"}, {"frequency_cm-1": 158, "symmetry": "Au", "relative_intensity": null, "raman_active": false, "kinetic_energy": "Fe 51%, O 31%, Lu 18%"}, {"frequency_cm-1": 160, "symmetry": "B2g", "relative_intensity": null, "raman_active": true, "kinetic_energy": "Lu 99%"}, {"frequency_cm-1": 168, "symmetry": "B2u (∥ b)", "relative_intensity": 0, "raman_active": false, "kinetic_energy": "Fe 85%"}, {"frequency_cm-1": 175, "symmetry": "B1u (∥ c)", "relative_intensity": 20, "raman_active": false, "kinetic_energy": "O 35%, Lu 33%, Fe 32%"}, {"frequency_cm-1": 194, "symmetry": "B3u (∥ a)", "relative_intensity": 2, "raman_active": false, "kinetic_energy": "Fe 56%, Lu 32%"}, {"frequency_cm-1": 202, "symmetry": "Au", "relative_intensity": null, "raman_active": false, "kinetic_energy": "Fe 89%"}, {"frequency_cm-1": 232, "symmetry": "Au", "relative_intensity": null, "raman_active": false, "kinetic_energy": "O 54%, Fe 46%"}, {"frequency_cm-1": 238, "symmetry": "B3u (∥ a)", "relative_intensity": 39, "raman_active": false, "kinetic_energy": "Fe 50%, O 48%"}, {"frequency_cm-1": 254, "symmetry": "B1g", "relative_intensity": null, "raman_active": true, "kinetic_energy": "O 89%"}, {"frequency_cm-1": 257, "symmetry": "B2u (∥ b)", "relative_intensity": 44, "raman_active": false, "kinetic_energy": "Fe 75%, O 24%"}, {"frequency_cm-1": 259, "symmetry": "B1u (∥ c)", "relative_intensity": 41, "raman_active": false, "kinetic_energy": "Fe 78%, O 20%"}, {"frequency_cm-1": 276, "symmetry": "Ag", "relative_intensity": null, "raman_active": true, "kinetic_energy": "O 91%"}, {"frequency_cm-1": 283, "symmetry": "B1u (∥ c)", "relative_intensity": 35, "raman_active": false, "kinetic_energy": "Fe 55%, O 42%"}, {"frequency_cm-1": 300, "symmetry": "B3u (∥ a)", "relative_intensity": 0, "raman_active": false, "kinetic_energy": "O 47%, Fe 41%"}, {"frequency_cm-1": 310, "symmetry": "Au", "relative_intensity": null, "raman_active": false, "kinetic_energy": "Fe 83%, O 16%"}, {"frequency_cm-1": 314, "symmetry": "B3g", "relative_intensity": null, "raman_active": true, "kinetic_energy": "O 94%"}, {"frequency_cm-1": 314, "symmetry": "B2u (∥ b)", "relative_intensity": 3, "raman_active": false, "kinetic_energy": "Fe 84%"}, {"frequency_cm-1": 323, "symmetry": "B3u (∥ a)", "relative_intensity": 100, "raman_active": false, "kinetic_energy": "Fe 50%, O 49%", "motion": "stretches Fe–O"}, {"frequency_cm-1": 337, "symmetry": "B2g", "relative_intensity": null, "raman_active": true, "kinetic_energy": "O 99%"}, {"frequency_cm-1": 338, "symmetry": "B1u (∥ c)", "relative_intensity": 1, "raman_active": false, "kinetic_energy": "Fe 59%, O 27%"}, {"frequency_cm-1": 346, "symmetry": "Ag", "relative_intensity": null, "raman_active": true, "kinetic_energy": "O 100%"}, {"frequency_cm-1": 349, "symmetry": "B3u (∥ a)", "relative_intensity": 1, "raman_active": false, "kinetic_energy": "O 53%, Fe 41%"}, {"frequency_cm-1": 363, "symmetry": "B2g", "relative_intensity": null, "raman_active": true, "kinetic_energy": "O 98%"}, {"frequency_cm-1": 364, "symmetry": "B1u (∥ c)", "relative_intensity": 22, "raman_active": false, "kinetic_energy": "O 77%, Fe 22%"}, {"frequency_cm-1": 367, "symmetry": "B2u (∥ b)", "relative_intensity": 69, "raman_active": false, "kinetic_energy": "O 84%", "motion": "stretches Fe–O"}, {"frequency_cm-1": 368, "symmetry": "B1g", "relative_intensity": null, "raman_active": true, "kinetic_energy": "O 98%"}, {"frequency_cm-1": 382, "symmetry": "Au", "relative_intensity": null, "raman_active": false, "kinetic_energy": "O 82%, Fe 16%", "motion": "stretches Fe–O"}, {"frequency_cm-1": 424, "symmetry": "B3g", "relative_intensity": null, "raman_active": true, "kinetic_energy": "O 100%", "motion": "stretches Fe–O"}, {"frequency_cm-1": 430, "symmetry": "Ag", "relative_intensity": null, "raman_active": true, "kinetic_energy": "O 100%", "motion": "stretches Fe–O"}, {"frequency_cm-1": 431, "symmetry": "B1u (∥ c)", "relative_intensity": 46, "raman_active": false, "kinetic_energy": "O 84%, Fe 15%", "motion": "stretches Fe–O"}, {"frequency_cm-1": 438, "symmetry": "B1g", "relative_intensity": null, "raman_active": true, "kinetic_energy": "O 100%", "motion": "stretches Fe–O"}, {"frequency_cm-1": 450, "symmetry": "B3u (∥ a)", "relative_intensity": 38, "raman_active": false, "kinetic_energy": "O 89%", "motion": "stretches Fe–O"}, {"frequency_cm-1": 453, "symmetry": "Ag", "relative_intensity": null, "raman_active": true, "kinetic_energy": "O 98%"}, {"frequency_cm-1": 474, "symmetry": "Au", "relative_intensity": null, "raman_active": false, "kinetic_energy": "O 95%", "motion": "stretches Fe–O"}, {"frequency_cm-1": 480, "symmetry": "B3g", "relative_intensity": null, "raman_active": true, "kinetic_energy": "O 100%"}, {"frequency_cm-1": 501, "symmetry": "B2u (∥ b)", "relative_intensity": 2, "raman_active": false, "kinetic_energy": "O 96%", "motion": "stretches Fe–O"}, {"frequency_cm-1": 508, "symmetry": "B2g", "relative_intensity": null, "raman_active": true, "kinetic_energy": "O 99%"}, {"frequency_cm-1": 516, "symmetry": "Ag", "relative_intensity": null, "raman_active": true, "kinetic_energy": "O 100%"}, {"frequency_cm-1": 519, "symmetry": "B2u (∥ b)", "relative_intensity": 14, "raman_active": false, "kinetic_energy": "O 98%", "motion": "stretches Fe–O"}, {"frequency_cm-1": 537, "symmetry": "B1u (∥ c)", "relative_intensity": 2, "raman_active": false, "kinetic_energy": "O 99%"}, {"frequency_cm-1": 539, "symmetry": "B3u (∥ a)", "relative_intensity": 12, "raman_active": false, "kinetic_energy": "O 97%", "motion": "stretches Fe–O"}, {"frequency_cm-1": 539, "symmetry": "Au", "relative_intensity": null, "raman_active": false, "kinetic_energy": "O 98%", "motion": "stretches Fe–O"}, {"frequency_cm-1": 551, "symmetry": "B3u (∥ a)", "relative_intensity": 0, "raman_active": false, "kinetic_energy": "O 86%"}, {"frequency_cm-1": 561, "symmetry": "B2g", "relative_intensity": null, "raman_active": true, "kinetic_energy": "O 100%"}, {"frequency_cm-1": 571, "symmetry": "B1u (∥ c)", "relative_intensity": 11, "raman_active": false, "kinetic_energy": "O 98%", "motion": "stretches Fe–O"}, {"frequency_cm-1": 597, "symmetry": "B1g", "relative_intensity": null, "raman_active": true, "kinetic_energy": "O 98%", "motion": "stretches Fe–O"}, {"frequency_cm-1": 636, "symmetry": "B2g", "relative_intensity": null, "raman_active": true, "kinetic_energy": "O 100%", "motion": "stretches Fe–O"}, {"frequency_cm-1": 650, "symmetry": "B3g", "relative_intensity": null, "raman_active": true, "kinetic_energy": "O 100%", "motion": "stretches Fe–O"}]}, "ground_state": {"method": "r²SCAN+U", "program": "dft", "energy_above_hull_meV_per_atom": 0, "magnetic_order": "antiferromagnetic"}, "notes_on_the_results": {"notes": ["The Born charges, as means over directions and each element's atoms, are 3.75 for Lu, 3.97 for Fe and −2.57 for O. A line's dipole needn't follow from the mean Born charges, since their principal values run from −3.28 to −1.88 for O."]}, "run_times": {"this_property": ["r²SCAN+U finite-difference Γ-point phonons with their ground state (20 atoms, 72 k-points, spin-polarised): 5.8 min on 16 vCPUs (Intel Xeon).", "r²SCAN+U single point with Berry-phase polarisation, 18 runs (20 atoms, 144 k-points, spin-polarised): 18 to 50 s each on 16 vCPUs, summing to 10 min.", "HSE06 single point (20 atoms, 24 k-points, spin-polarised): 39 s on 16 vCPUs (AMD EPYC).", "HSE06 DFPT permittivity and Born charges with their ground state (20 atoms, 24 k-points, further k-points of its own for the field's response, spin-polarised): 5.0 min on 32 vCPUs (AMD EPYC).", "Together these used 7.1 vCPU-hours."]}}